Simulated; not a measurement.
{"formula": "C6H6ClN5", "space_group": "P2_1", "property": "orbital make-up of the electronic states", "method": {"name": "r²SCAN+rVV10, with Löwdin's projections of the states", "program": "our DFT code", "known_error": "In our tests on 61 crystals, our DFT code and VASP agreed within 0.05 eV on a centre and 1 point on a share nine times in ten, but another choice of orbitals often changes a share by 10 to 60% of itself, and typically moves a centre by 0.1 eV, or by 0.3 for an early metal's d and 0.7 for a metal's p."}, "notes": ["Our DFT code projects the states on free atoms' orbitals, made orthogonal by Löwdin's method, and our own script averages over energy, so counts and shares are approximate.", "A shell's centre is the mean energy of the middle 80% of its filled states, over all its element's atoms, and its marks are the means around their 10% and 90% points. Its count includes its share of the bonds, so a formally empty shell has one too.", "Energies are from the valence-band top, and states are counted down to −12 eV. A shell may have gaps between its marks, so its centre is a mean and needn't be a level. Weight in a distant band can pull a mark far out, and the centre too.", "The shares of the highest filled and the lowest empty state are means over any states that are degenerate with them. Those within 0.3 eV can differ, since a flatter band nearby can outweigh that state.", "The rest of the states lies in shells that aren't named, such as most elements' outer s, or in no orbital, as between the atoms.", "The remaining notes are on the crystal's structure and ground state.", "In a crystal of molecules, the gap in r²SCAN+rVV10 was typically 35 to 45% narrower than by G₀W₀ in our tests."], "caution": "Some of these results are doubtful; see the notes after them.", "values": {"filled_shells": {"C 2p": {"electrons_per_atom": 2.7, "centre_eV": -5.0, "lower_mark_eV": -10.0, "upper_mark_eV": -1.1}, "H 1s": {"electrons_per_atom": 0.6, "centre_eV": -6.18, "lower_mark_eV": -9.9, "upper_mark_eV": -3.5}, "N 2p": {"electrons_per_atom": 3.3, "centre_eV": -4.62, "lower_mark_eV": -10.4, "upper_mark_eV": -0.9}, "Cl 3p": {"electrons_per_atom": 5.7, "centre_eV": -0.31, "lower_mark_eV": -0.9, "upper_mark_eV": 0.0}}, "shares_within_0.3_eV_of_the_valence_band_top_percent": {"Cl 3p": 87, "C 2p": 6, "N 2p": 5, "the rest": 2}, "shares_within_0.3_eV_of_the_conduction_band_bottom_percent": {"C 2p": 60, "N 2p": 36, "the rest": 3}, "shares_of_the_highest_filled_state_percent": {"Cl 3p": 95, "N 2p": 2, "C 2p": 2, "the rest": 1}, "shares_of_the_lowest_empty_state_percent": {"C 2p": 60, "N 2p": 37, "the rest": 3}}, "structure": {"cell": {"a": 4.749, "b": 7.603, "c": 10.567, "beta": 90.74}, "sites": [["C", "2a", -0.0027, 0, 0.1811], ["C", "2a", 0.0682, 0.1639, 0.136], ["C", "2a", 0.0895, 0.7596, 0.3365], ["C", "2a", 0.1462, 0.9326, 0.2852], ["C", "2a", 0.3587, 0.0333, 0.3421], ["C", "2a", 0.4183, 0.1968, 0.2939], ["H", "2a", 0.0374, 0.723, 0.9448], ["H", "2a", 0.1703, 0.4277, 0.8663], ["H", "2a", 0.2676, 0.1545, 0.773], ["H", "2a", 0.3288, 0.3793, 0.1553], ["H", "2a", 0.4219, 0.7831, 0.6664], ["H", "2a", 0.4755, 0.9845, 0.4233], ["N", "2a", 0.0908, 0.0013, 0.6337], ["N", "2a", 0.1147, 0.1489, 0.7005], ["N", "2a", 0.1232, 0.5226, 0.4429], ["N", "2a", 0.2394, 0.6814, 0.4273], ["N", "2a", 0.274, 0.2564, 0.1927], ["Cl", "2a", 0.4534, 0.615, 0.0886]], "relaxed_in": "r²SCAN+rVV10", "starting_structure": "a measured one from the Crystallography Open Database"}, "ground_state": {"method": "r²SCAN+rVV10", "program": "our DFT code", "energy_above_hull_meV_per_atom": 275, "magnetic_order": "none"}, "notes_on_the_results": {"notes": ["What a shell has below the lowest energy that is counted, as in the 2s bands of N, O and F, is left out, so its count can be short. That limit may run through a band here, so the marks and centres of N 2p may depend on it."]}, "run_times": {"this_property": ["Our DFT code, r²SCAN+rVV10 single point with density of states (36 atoms, 72 k-points, 576-point k-mesh for the density of states): 1.7 min on 16 vCPUs (AMD EPYC)."]}}